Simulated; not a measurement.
{"formula": "Ba2MnTe2F2", "space_group": "P-4m2", "property": "magnetic ground state among collinear orders", "method": {"name": "r²SCAN+rVV10", "program": "dft", "known_error": "On insulators without a U in our tests, it told rightly whether a magnet has a net moment or is an antiferromagnet in 124 of 135, missed measured ordered moments by 0.4 μB on average, and gave an order to 9 of 22 that really have none. Its competing phases and elements may have used one too. Put on one zero, their energies agreed within 0.13 meV per atom in nine of ten, but about one magnetic run in fifty ended in another state."}, "notes": ["The moments are spins alone, and a site's is that within a sphere whose radius is about 0.4 of its atom's shortest bond.", "The values with spin–orbit coupling rest on a further run, with no atom moved and the spins started along c. All the others leave it out.", "Without a U, the gap in r²SCAN+rVV10 of a compound with moments on an open d shell can be several times too narrow."], "caution": "Some of these results are doubtful; see the notes after them.", "values": {"magnetic_order": "antiferromagnetic", "kind_of_order_is_decided_in_this_method": true, "net_moment_μB_per_formula_unit": 0.0, "site_moments_μB": {"Mn": [4.3, -4.3]}, "with_spin_orbit": {"sizes_of_spin_moments_μB": {"Mn": 4.3}}, "without_it_on_the_same_k_points": {"sizes_of_spin_moments_μB": {"Mn": 4.3}}, "list_of_orders": [{"order": "the ground state's order (spins opposed in all of the Mn–Mn pairs at 4.45 Å and all at 9.59 Å)", "energy_meV_per_magnetic_atom": -77}, {"order": "spins opposed in all of the Mn–Mn pairs at 4.45 Å and none at 9.59 Å", "energy_meV_per_magnetic_atom": -77}, {"order": "spins opposed in half of the Mn–Mn pairs at 4.45 Å and none at 9.59 Å", "energy_meV_per_magnetic_atom": -39}, {"order": "spins opposed in half of the Mn–Mn pairs at 4.45 Å and all at 9.59 Å", "energy_meV_per_magnetic_atom": -39}, {"order": "parallel spins", "energy_meV_per_magnetic_atom": 0}]}, "structure": {"cell": {"a": 4.446, "c": 9.55}, "sites": [["Ba", "2g", 0, 0.5, 0.3496], ["Mn", "1a", 0, 0, 0], ["Te", "2g", 0, 0.5, 0.8341], ["F", "1c", 0.5, 0.5, 0.5], ["F", "1d", 0, 0, 0.5]], "relaxed_in": "r²SCAN+rVV10", "starting_structure": "a calculated one from the Open Quantum Materials Database"}, "ground_state": {"method": "r²SCAN+rVV10", "program": "dft", "energy_above_hull_meV_per_atom": 0}, "notes_on_the_results": {"notes": ["By their coarse meshes of k-points, the list's energies can be several meV off.", "Spins are opposed in all of the Mn–Mn pairs at 4.45 Å and in none at 6.29 Å. The spins form alternating (111) layers, 3.0 Å apart.", "This is the lowest state found from six collinear starts. The list's distances and energies, per Mn, are from rougher runs with fewer k-points, on the structure relaxed from parallel spins. With the two compared states relaxed and with the full k-points, this state lies 81 meV per Mn below parallel spins. The list leaves out further states, from −0.1 up."]}}